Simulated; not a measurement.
{"formula": "C10H12CuN6S2", "space_group": "P2_1/c", "property": "electric field gradients and quadrupole couplings", "method": {"name": "r²SCAN+rVV10", "program": "dft", "known_error": "In our tests on 74 crystals, none a known magnet or with a U, 83 quadrupole couplings lay typically 10% from the measured ones, but small ones can be far off, and in four salts with nearly degenerate d orbitals Fe's Mössbauer splittings were mostly 1.6 to 3 times too large."}, "notes": ["The gradients are for atoms at rest. Vzz is the tensor's principal value of largest size. A coupling is the size of eQVzz/h, for the isotope's tabulated quadrupole moment Q (Stone, IAEA, INDC(NDS)-0833, 2021). A site's number counts its element's sites in the structure's order.", "The gradients are those of the magnetic state, whose order, uneven filling of the orbitals or slight distortion can give a site a gradient or an asymmetry that the structure's symmetry forbids. Where it makes a site's atoms differ, the largest is given. An NQR line leaves out the hyperfine field of that order, which would split it.", "Our tests had no ²H, and no ¹⁴N in a molecule. Where water or a CH₃, NH₃ or NH₄ group turns, a measured coupling is an average, and can be far smaller.", "The remaining notes are on the crystal's structure and ground state.", "Without a U, the gap in r²SCAN+rVV10 of a compound with moments on an open d shell can be several times too narrow.", "r²SCAN+rVV10 can choose the wrong magnetic order, or give one to a crystal that really has none."], "caution": "The crystal's structure or ground state is in some doubt; see the notes after the results.", "values": {"sites": {"Cu": {"Vzz_1e21_V_per_m2": -8.0, "asymmetry": 0.26, "Vzz_axis": "at 90° to its shortest bond (to N)", "isotope": "63Cu", "quadrupole_coupling_size_MHz": 42.6, "highest_NQR_line_MHz": 21.5}, "C1": {"Vzz_1e21_V_per_m2": -1.84, "asymmetry": 0.2}, "C2": {"Vzz_1e21_V_per_m2": 3.85, "asymmetry": 0.04}, "C3": {"Vzz_1e21_V_per_m2": -2.35, "asymmetry": 0.55}, "C4": {"Vzz_1e21_V_per_m2": -2.12, "asymmetry": 0.07}, "C5": {"Vzz_1e21_V_per_m2": -3.28, "asymmetry": 0.04}, "N1": {"Vzz_1e21_V_per_m2": -4.47, "asymmetry": 0.13, "isotope": "14N", "quadrupole_coupling_size_MHz": 2.21, "highest_NQR_line_MHz": 1.72}, "N2": {"Vzz_1e21_V_per_m2": -4.01, "asymmetry": 0.71, "isotope": "14N", "quadrupole_coupling_size_MHz": 1.98, "highest_NQR_line_MHz": 1.84}, "N3": {"Vzz_1e21_V_per_m2": -1.98, "asymmetry": 0.09, "isotope": "14N", "quadrupole_coupling_size_MHz": 0.98, "highest_NQR_line_MHz": 0.758}, "H1": {"Vzz_1e21_V_per_m2": 2.69, "asymmetry": 0.08, "isotope": "2H", "quadrupole_coupling_size_MHz": 0.186, "highest_NQR_line_MHz": 0.143}, "H2": {"Vzz_1e21_V_per_m2": 2.73, "asymmetry": 0.07, "isotope": "2H", "quadrupole_coupling_size_MHz": 0.189, "highest_NQR_line_MHz": 0.145}, "H3": {"Vzz_1e21_V_per_m2": 2.88, "asymmetry": 0.09, "isotope": "2H", "quadrupole_coupling_size_MHz": 0.199, "highest_NQR_line_MHz": 0.154}, "H4": {"Vzz_1e21_V_per_m2": 2.74, "asymmetry": 0.09, "isotope": "2H", "quadrupole_coupling_size_MHz": 0.189, "highest_NQR_line_MHz": 0.146}, "H5": {"Vzz_1e21_V_per_m2": 2.9, "asymmetry": 0.1, "isotope": "2H", "quadrupole_coupling_size_MHz": 0.201, "highest_NQR_line_MHz": 0.155}, "H6": {"Vzz_1e21_V_per_m2": 2.96, "asymmetry": 0.09, "isotope": "2H", "quadrupole_coupling_size_MHz": 0.205, "highest_NQR_line_MHz": 0.158}, "S": {"Vzz_1e21_V_per_m2": 20.2, "asymmetry": 0.04, "isotope": "33S", "quadrupole_coupling_size_MHz": 33.9, "highest_NQR_line_MHz": 16.9}}}, "structure": {"cell": {"a": 5.56, "b": 14.241, "c": 8.328, "beta": 93.41}, "sites": [["Cu", "2a", 0, 0, 0], ["C", "4e", 0.0975, 0.1045, 0.3066], ["C", "4e", 0.1234, 0.1856, 0.5723], ["C", "4e", 0.2189, 0.589, 0.0504], ["C", "4e", 0.2571, 0.5419, 0.1925], ["C", "4e", 0.4442, 0.1182, 0.9392], ["N", "4e", 0.0063, 0.128, 0.4468], ["N", "4e", 0.0577, 0.5518, 0.2811], ["N", "4e", 0.2762, 0.0808, 0.9903], ["H", "4e", 0.0229, 0.2508, 0.5832], ["H", "4e", 0.1299, 0.1475, 0.6859], ["H", "4e", 0.273, 0.1263, 0.2724], ["H", "4e", 0.3056, 0.2016, 0.5398], ["H", "4e", 0.3274, 0.5989, 0.9487], ["H", "4e", 0.413, 0.5029, 0.2367], ["S", "4e", 0.3268, 0.6693, 0.6327]], "relaxed_in": "r²SCAN+rVV10", "starting_structure": "a measured one from the Crystallography Open Database"}, "ground_state": {"method": "r²SCAN+rVV10", "program": "dft", "energy_above_hull_meV_per_atom": 213, "magnetic_order": "ferromagnetic", "kind_of_order_is_decided_in_this_method": false}, "notes_on_the_results": {"notes": ["By Löwdin's projections, Cu's d orbitals hold 9.28 electrons, and dxy + dx²−y² − (dxz + dyz)/2 − dz² is −0.59, with z along the axis of Vzz. These counts move charge from anions to cations, so they compare only between sites with like neighbours, and to about 0.03 electron. A positive imbalance makes Vzz more positive, but uneven p orbitals, which aren't counted, often outweigh it.", "The remaining notes are on the crystal's structure and ground state.", "Its volume ends 9% smaller than in the measured structure from which it began. The calculation leaves out thermal and zero-point expansion.", "The magnetic order is undecided, since the lowest states are too close to rank with confidence."]}, "run_times": {"this_property": ["r²SCAN+rVV10 single point with electric field gradients (62 atoms, 60 k-points, spin-polarised): 1.7 min on 16 vCPUs (Intel Xeon).", "r²SCAN+rVV10 single point (62 atoms, 60 k-points, spin-polarised): 2.5 min on 16 vCPUs (Intel Xeon).", "Together these used 68 vCPU-minutes."]}}